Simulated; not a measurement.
{"formula": "W3Mo", "space_group": "P4/mmm", "property": "relaxed structure and formation energy", "method": {"name": "r²SCAN", "program": "dft", "known_error": "On alloys and other crystals with few anions or none in our tests, it missed measured formation enthalpies by 0.05 eV per atom and volumes by 1.5% on average. Its competing phases and elements may have used one too. Put on one zero, their energies agreed within 0.13 meV per atom in nine of ten, but about one magnetic run in fifty ended in another state."}, "notes": ["A learned potential took the relaxation's first steps, and DFT finished it. No distortion of lower symmetry was looked for, except any that an order of spins or orbitals brings, so the crystal may be unstable against one.", "The values with spin–orbit coupling rest on a further run, with no atom moved. All the others leave it out.", "The hull is built from a list of measured and predicted phases of these elements, in the same method. Most of those were relaxed by a learned potential and then loosely by DFT, which in a few left the potential's cell as it was.", "In our tests the cohesive energies of 22 transition metals missed by 0.4 eV per atom on average, and a compound carries its elements' errors in proportion.", "The states at the Fermi level are averaged over about 0.1 eV.", "A label such as W1 counts that element's sites, in the structure's order.", "The formation energy is relative to bcc W and bcc Mo."], "caution": "Some of these results are doubtful; see the notes after them.", "values": {"formation_energy_eV_per_atom": -0.001, "energy_above_hull_meV_per_atom": 3, "cohesive_energy_eV_per_atom": 7.38, "band_gap_eV": 0.0, "states_at_fermi_level_per_eV_per_atom": 0.48, "unenhanced_sommerfeld_coefficient_mJ_per_K2_per_mol_of_atoms": 1.12, "density_g_per_cm3": 16.97, "volume_Å3_per_atom": 15.84, "magnetic_order": "none", "formation_energy_with_spin_orbit_eV_per_atom": 0.004, "band_gap_with_spin_orbit_eV": 0.0, "states_at_fermi_level_with_spin_orbit_per_eV_per_atom": 0.44, "dimensions_of_bonding": 3, "is_polar": false, "nearest_neighbours_Å": {"W–Mo": 2.74, "W–W": 2.74}, "neighbours": {"W1": "10 W (8 at 2.74 and 2 at 3.16 Å) and 4 Mo at 3.16 Å", "W2": "10 W (4 at 2.74 and 6 at 3.16 Å) and 4 Mo at 2.74 Å", "Mo": "12 W (8 at 2.74 and 4 at 3.16 Å) and 2 Mo at 3.16 Å"}, "lowest_mixture_of_other_formulas": [{"formula": "W7Mo", "space_group": "R-3m", "share_of_atoms": 0.667, "formation_energy_eV_per_atom": -0.003, "structure_is_from": "Alexandria"}, {"formula": "WMo", "space_group": "Pm-3m", "share_of_atoms": 0.333, "formation_energy_eV_per_atom": -0.008, "structure_is_from": "OQMD"}], "energy_above_that_mixture_meV_per_atom": 3}, "structure": {"cell": {"a": 4.475, "c": 3.164}, "sites": [["W", "1a", 0, 0, 0], ["W", "2e", 0, 0.5, 0.5], ["Mo", "1c", 0.5, 0.5, 0]], "relaxed_in": "r²SCAN", "before_relaxation": {"source": "a calculated one from the Alexandria database", "space_group": "P4/mmm", "cell": {"a": 4.49, "c": 3.189}, "sites": [["W", "1a", 0, 0, 0], ["W", "2e", 0, 0.5, 0.5], ["Mo", "1c", 0.5, 0.5, 0]]}}, "notes_on_the_results": {"notes": ["Another structure of this formula, one from OQMD in space group Fm-3m, lies 1 meV per atom below the crystal, which counts as a tie, and has nearly the same volume.", "No lower state came from starting with parallel or opposed spins."]}, "run_times": {"relaxation_and_ground_state": ["The learned potential PET-MAD, first guess at the structure, which DFT may not use (4 atoms): 9 s on 4 vCPUs (AMD EPYC).", "r²SCAN single point, 10 runs: from 4 s (4 atoms, 175 k-points, spin-polarised) to 15 s (8 atoms, 252 k-points, spin-polarised, light settings) on 4 vCPUs, summing to 76 s.", "r²SCAN relaxation (4 atoms, 588 k-points, 5 steps): 7 s on 4 vCPUs (AMD EPYC).", "r²SCAN relaxation (4 atoms, 3,328 k-points, 5 steps): 10 s on 16 vCPUs (AMD EPYC).", "r²SCAN single point with band energies (4 atoms, 686 k-points, bands at 312 k-points): 11 s on 4 vCPUs (AMD EPYC).", "r²SCAN single point with density of states (4 atoms, 2,662 k-points): 10 s on 4 vCPUs (AMD EPYC).", "r²SCAN+SOC single point with density of states (4 atoms, 2,662 k-points): 22 s on 16 vCPUs (Intel Xeon).", "Together these used 16 vCPU-minutes."]}}